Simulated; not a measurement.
{"formula": "K3TlNp2Se6", "space_group": "C2/m", "property": "band gap", "method": {"name": "HSE06, without phonons or spin–orbit coupling", "program": "dft", "known_error": "We have no test on such magnets, and in our tests on four magnetic dioxides of actinides HSE06 missed the measured gap by 0.3 eV on average."}, "notes": ["Whether the gap is direct is judged in the zone of the magnetic cell, which is twice as large as the crystal's primitive cell and folds its bands.", "Spin–orbit coupling, which is left out, may narrow this gap.", "In our tests on 202 insulators with thallium, it took 0.15 eV off the gap in the median, and up to 1.0.", "HSE06 with spin–orbit coupling isn't set up here for magnets.", "The remaining notes are on the crystal's structure and ground state.", "A partly filled 5f shell has several states in r²SCAN, and a calculation can end in one that is up to 0.1 eV per atom above the lowest, with another gap and another ranking of the magnetic orders.", "The ground state's moments on neptunium are the spins alone, without the orbital moments that spin–orbit coupling brings. The real moments on neptunium, and their order, may be quite different, or they may vanish.", "r²SCAN puts the filled 5f levels of neptunium too high and the empty ones too low, so the real gap may be much wider than r²SCAN's.", "The ground state's band edges weren't searched for again with spin–orbit coupling, so its gap with that may be too wide. The ground state's two gaps alone don't show whether spin–orbit coupling has inverted the bands.", "r²SCAN+rVV10 can choose the wrong magnetic order, or give one to a crystal that really has none."], "caution": "Some of these results are doubtful; see the notes after them.", "structure": {"cell": {"a": 19.23, "b": 4.279, "c": 9.155, "beta": 103.51}, "sites": [["K", "2a", 0, 0, 0], ["K", "4i", 0.3483, 0, 0.659], ["Tl", "2c", 0, 0, 0.5], ["Np", "4i", 0.331, 0, 0.165], ["Se", "4i", 0.175, 0, 0.6323], ["Se", "4i", 0.1766, 0, 0.0581], ["Se", "4i", 0.4742, 0, 0.2359]], "relaxed_in": "r²SCAN+rVV10", "starting_structure": "a calculated one from the Alexandria database"}, "values": {"band_gap_eV": 1.14, "gap_type": "indirect", "least_direct_gap_eV": 1.33, "band_gap_with_spin_orbit_eV": null}, "ground_state": {"method": "r²SCAN+rVV10", "program": "dft", "energy_above_hull_meV_per_atom": 31, "band_gap_eV": 0.46, "band_gap_with_spin_orbit_eV": 0.16, "magnetic_order": "antiferromagnetic"}, "notes_on_the_results": {"notes": ["HSE06's state is the lower of two that were found with the d or f orbitals filled differently, by 8 meV per atom."]}, "run_times": {"this_property": ["HSE06 single point with band energies, 2 runs (24 atoms, 15 k-points, bands at 9 k-points, spin-polarised): 23 to 97 min each on 32 vCPUs (Intel Xeon).", "PBEsol+U single point, 2 runs (24 atoms, 5 k-points, spin-polarised): 2.4 to 8.3 min each on 4 vCPUs (Intel Xeon).", "PBEsol+U search for the lowest filling of the orbitals (24 atoms, 5 k-points, spin-polarised, light settings): 12 min on 4 vCPUs (Intel Xeon).", "Together these used 66 vCPU-hours."]}}